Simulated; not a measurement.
{"formula": "Sb2S3", "space_group": "C2/m", "property": "large polarons", "method": {"name": "r²SCAN+rVV10, by Fröhlich's model and Feynman's solution of it, from the band masses, the Born charges and the vibrations at Γ, with the response to a field in r²SCAN", "program": "dft", "known_error": "In our tests on six simple semiconductors and halides, the electrons' coupling lay within 20% of the value that follows from measurements in five (listed by Devreese, arXiv:cond-mat/0004497) and was half of it in CuCl (whose measured phonon we took from memory), and holes, edges of d or f bands and compounds of Pb, Bi or Po weren't tested."}, "notes": ["Spin–orbit coupling is left out. Where an edge is made of the levels of Sb, other than s levels, it can change that carrier's mass severalfold, and the other values change with the mass.", "Masses are in electron masses, at the polar phonons' energy from each band edge, and α is the Fröhlich coupling. The model leaves out short-range forces, which can trap a carrier whatever its α.", "Here k is in the reciprocal vectors of the cell that is given.", "The remaining notes are on the crystal's structure and ground state.", "The gap in r²SCAN+rVV10 is typically 20 to 30% too narrow, by our tests."], "caution": "Some of these results are doubtful; see the notes after them.", "values": {"electron_frohlich_coupling": null, "electron_polaron_binding_meV": null, "electron_polaron_mass_m_e": null, "hole_frohlich_coupling": null, "hole_polaron_binding_meV": null, "hole_polaron_mass_m_e": null, "mean_longitudinal_polar_phonon_meV": 24}, "structure": {"cell": {"a": 14.374, "b": 3.793, "c": 9.482, "beta": 97.82}, "sites": [["Sb", "4i", 0.0068, 0, 0.2928], ["Sb", "4i", 0.2461, 0, 0.6832], ["S", "4i", 0.1509, 0, 0.1715], ["S", "4i", 0.3533, 0, 0.5034], ["S", "4i", 0.4301, 0, 0.1468]], "relaxed_in": "r²SCAN+rVV10", "starting_structure": "a guess, made by putting other elements into another crystal's structure, and relaxing or resizing it with learned potentials"}, "ground_state": {"method": "r²SCAN+rVV10", "program": "dft", "energy_above_hull_meV_per_atom": 41, "magnetic_order": "none"}, "notes_on_the_results": {"notes": ["ε∞ is 9.42 and ε₀ is 38.7, and 1/ε∞ − 1/ε₀, as a mean over directions, is 0.0711. The longitudinal polar modes that screen most lie between 7 and 39 meV. One mean stands for them only roughly.", "Electrons, at a point near k = (0.84, 0, −0.07): the conductivity mass is 0.39, and α uses ⟨√m⟩² = 0.40. Summed over the polar modes, α is 1.12, and with a mean phonon of 24 meV the length √(ħ/2mω) is 20.0 Å. The polaron is bound by 26.9 meV, and its mass is 0.48. None of these numbers for the electrons counts as a value, since in r²SCAN+rVV10 another valley at a point near k = (0.15, 0, 0.26), or a flat stretch of the band, lies within 0.05 eV of their edge, and the model leaves that out.", "Holes, at a point near k = (0, 0.04, 0): the conductivity mass is 2.6, and α uses ⟨√m⟩² = 3.2. Summed over the polar modes, α is 3.15, and with a mean phonon of 24 meV the length √(ħ/2mω) is 7.1 Å. The polaron is bound by 77.8 meV, and its mass is 6.3. With the band's anisotropy, the coupling is taken to add to the polaron's mass as α = 3.88 would in a round band. By direction and band, the masses run from about 1.5 to 11 or more, so one mass stands for them only roughly. None of these numbers for the holes counts as a value, since in r²SCAN+rVV10 another valley at a point near k = (0.87, 0, −0.3), or a flat stretch of the band, lies within 0.05 eV of their edge, and the model leaves that out.", "With so narrow a calculated gap, ε∞ and a light band's mass can be far off, and the polarons' values with them.", "The remaining notes are on the crystal's structure and ground state.", "Started from a learned potential's guess instead, DFT relaxes the crystal into another form, with space group C2/m and 24.91 Å³ per atom, which is 13 meV per atom lower.", "The crystal lies 41 meV per atom above another structure of this formula, one from the Materials Project in space group Pnma."]}, "run_times": {"this_property": ["r²SCAN+rVV10 finite-difference Γ-point phonons with their ground state, 2 runs (10 atoms): 76 s (108 k-points) and 3.1 min (432 k-points) on 16 vCPUs (AMD EPYC).", "r²SCAN DFPT permittivity and Born charges with their ground state (10 atoms, 108 k-points, further k-points of its own for the field's response): 33 s on 16 vCPUs (AMD EPYC).", "r²SCAN+rVV10 single point with band energies, 2 runs (10 atoms, 40 k-points, bands at 197 k-points): 9 to 10 s each on 16 vCPUs (AMD EPYC).", "r²SCAN+rVV10 single point with band energies, 6 runs (10 atoms, 40 k-points): from 7 s (bands at 1 k-point) to 9 s (bands at 10 k-points) on 4 vCPUs (AMD EPYC), summing to 51 s.", "Together these used 87 vCPU-minutes."]}}